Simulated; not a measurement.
{"formula": "Y2AgZn7", "space_group": "P-4m2", "property": "Bader charges", "method": {"name": "r²SCAN, with Bader's analysis of the density", "program": "our DFT code", "known_error": "In our tests on over 100 crystals, our DFT code's and VASP's mean charges of an element differed by 0.01 e in the median, and by about 0.3 e at most, in perchlorates, where our DFT code's match a calculation with all the electrons."}, "notes": ["Sites are numbered by element in the order of the structure's list, and are given only where an element's atoms differ by 0.05 e or more.", "A Bader charge is not an oxidation state: in a salt it's usually smaller, and in an alloy it also counts how the atoms share the space.", "Our own script averages the atoms' charges, and gives any maximum of the density on a bond between two like atoms of a non-metal or metalloid to those atoms.", "Electrons between the atoms, as in an electride, count as an atom's unless the density has a maximum there."], "structure": {"cell": {"a": 4.115, "c": 10.683}, "sites": [["Y", "2g", 0, 0.5, 0.2593], ["Ag", "1a", 0, 0, 0], ["Zn", "1b", 0.5, 0.5, 0], ["Zn", "1c", 0.5, 0.5, 0.5], ["Zn", "1d", 0, 0, 0.5], ["Zn", "2g", 0, 0.5, 0.6308], ["Zn", "2g", 0, 0.5, 0.8558]], "relaxed_in": "r²SCAN", "starting_structure": "a calculated one from the Alexandria database"}, "values": {"mean_charges_e": {"Y": 1.71, "Ag": -0.64, "Zn": -0.4}, "charges_of_unlike_sites_e": {"Zn1": -0.15, "Zn2": -0.3, "Zn3": -0.3, "Zn4": -0.59, "Zn5": -0.42}, "mean_basin_volumes_Å3": {"Y": 16.8, "Ag": 21.8, "Zn": 17.9}}, "ground_state": {"method": "r²SCAN", "program": "our DFT code", "energy_above_hull_meV_per_atom": 34, "magnetic_order": "none"}, "run_times": {"this_property": ["Our DFT code, r²SCAN single point with Bader charges (10 atoms, 486 k-points): 57 s on 4 vCPUs (AMD EPYC)."]}}